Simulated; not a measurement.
{"property": "binding of a point defect to a dislocation", "host": "SiC", "host_structure": "4H", "dislocation": "basal 90° Shockley partial", "burgers_vector": "1/3⟨1-100⟩, 1.78 Å long", "line": "⟨11-20⟩", "glide_plane": "(0001)", "core": "Si core", "form": "glide set, with the single-period reconstruction, which in r²SCAN lies 0.08 eV/Å above the lowest form found", "defect": "Al in place of Si", "series": ["Substitutes for Si, and its vacancy, at the basal 90° Shockley partial (Si core; single period) in 4H-SiC, by defect", "Al in place of Si at the dislocations of 4H-SiC, by dislocation"], "definition": "The defect's energy in the perfect crystal less that at its best place found at the core, each over the same cell without it, so that a positive value means attraction. The defect is defined by the atoms added and removed, and may take any shape. The main value has the Fermi level at the middle of each method's own gap, and on each side the charge that HSE06 makes stable there, among those found. The cores' own bands keep their filling.", "cell": "A periodic cell of 896 atoms, 12.3 Å long along the line, has two straight dislocations of opposite sign, joined by a ribbon of single Shockley stacking fault. Each lies 19 Å from the nearest other, and the cell was strained to cancel its mean stress, except along the line. The two cores are chemically unlike. One dislocation takes the defect.", "method": "Plane-wave PAW DFT in our DFT code, at 0 K, with no vibrations or spin–orbit coupling. Every run has a cutoff of 330 eV (the middle of its fade, and below the program's default for many elements) and Gaussian smearing of 0.01 eV. r²SCAN relaxed the structures, at its own lattice. The values in HSE06 and a dielectric-dependent r²SCAN hybrid (15.1% exact exchange, which is 1/ε∞ in r²SCAN) are single points on those. Each supercell's energy follows our DFT code's search for lower electronic states, magnetic ones included. The reference is a perfect supercell of 896 atoms with the same length along the line. Forces are under 0.02 eV/Å, at the k-point (¼, ¼, ¼). Charged cells have Kumagai and Oba's correction, with r²SCAN's static permittivity (a mean of 10.0), and the two cells are aligned by the potential at the atoms farthest from the cores. A charge counts only where our own test finds its carriers bound to the defect, and not spread through the cell or along a core. A carrier that only a hybrid's own relaxation would trap is missed.", "search": "At the core the learned potential PET-MAD made 57 relaxations, from unlike sites and from random leaps. At each charge of the main search another learned potential relaxed 33 starts. DFT relaxed 25 structures: the lowest of those and some sites picked for their strain or bonding, and at other charges its own lowest and some with a bond opened. The perfect crystal was searched likewise, with 6 in DFT.", "known_errors": "This kind of calculation missed its small check against measurements. In Si, r²SCAN binds neutral O 44% and neutral B 90% more strongly than measured, and neutral Au 53% more weakly, though measurements average over sites. A weaker check of sites, mostly against images of nitride alloys, passed with 9 of 10: in eight cases in GaN, AlN and diamond (four from one experiment) r²SCAN puts the solute on the observed side of the core, as its size alone would, and in GaN it picks the dislocation that gathers more Al, but not the one that gathers more Mg. Binding energies in other hosts, and the charge levels, are unchecked. In 15 repeats, a cell with 1.8 times the atoms changed r²SCAN's binding by 0.025 eV (3%) on average, and by up to 0.08 eV (20%) for a charged dopant in GaAs. In 5, a longer line changed it by 0.016 eV (1%) on average. In 29 random cases, two searches from different seeds, one twice as wide and neither with exchanges of atoms, gave main values within 0.05 eV in 25. For a vacancy and an interstitial in SiC they differed by 0.6 and 0.7 eV (19 and 66%). In 6 cases the energy at some charge differed by over 0.1 eV, so the other charges and the levels are less sure. On 67 bindings in 14 semiconductors, r²SCAN in VASP differed by 0.024 eV (2%) on average, and at most by 0.18 eV (43%), for Cu in InP. That leaves out five in which VASP ended in another spin state, and those in which it gave no value. In 58 tests of r²SCAN, PBEsol and RPBE on small cells, these settings gave forces within 0.5% of those at 600 eV with the default cores.", "charge": {"at_the_core": -1, "in_the_perfect_crystal": -1}, "binding_energy_eV": {"r²SCAN": 0.45, "HSE06": 0.47, "dielectric-dependent r²SCAN hybrid": 0.47}, "agreement": "All find attraction. They span 0.02 eV, or 4% of their mean size.", "by_charge": {"+3": {"r²SCAN at the core": "3 C at 1.91 Å, 0.0 μB, but not stable while the clean core is neutral, so the core itself may hold these carriers", "r²SCAN in the perfect crystal": "not calculated"}, "+2": {"r²SCAN at the core": "3 C at 1.90–1.92 Å, 1.0 μB, but not stable while the clean core is neutral, so the core itself may hold these carriers", "r²SCAN in the perfect crystal": "not calculated"}, "+1": {"r²SCAN at the core": "3 C at 1.90–1.92 Å, 0.0 μB", "r²SCAN in the perfect crystal": "leaves holes in a band"}, "0": {"r²SCAN at the core": "3 C at 1.93 Å, 1.0 μB", "r²SCAN in the perfect crystal": "leaves holes in a band"}, "−1": {"r²SCAN at the core": "4 C at 1.99–2.11 Å, 0.0 μB", "r²SCAN in the perfect crystal": "4 C at 1.97–1.98 Å, 0.0 μB", "binding_eV": {"r²SCAN": 0.45, "HSE06": 0.47}}}, "charge_levels": {"about": "Transitions between the charges that count, in eV above the perfect crystal's valence edge, so with no shallow, hydrogen-like ones. HSE06 has only the charges that r²SCAN makes stable, or nearly so, in or near its gap, at the core or in the crystal. The core's are given only within the window in which the clean core stays neutral, as judged by the clean array's bands and by opening a bond to trap two carriers.", "r²SCAN": {"crystal's_gap": 2.61, "in_the_perfect_crystal": "none found", "window": [0.51, 2.07], "at_the_core": {"+1/−1": 0.99}, "binding_eV_with_the_Fermi_level_at_the_window's_ends": [1.4, 0.45]}, "HSE06": {"crystal's_gap": 3.14, "in_the_perfect_crystal": "none found", "window": [0.76, 2.61], "at_the_core": {"+1/−1": 1.36}, "binding_eV_with_the_Fermi_level_at_the_window's_ends": [1.66, 0.47]}}, "by_place": {"about": "r²SCAN's binding at each unlike place that it relaxed, with the charge −1 there and in the perfect crystal. The crystal has hexagonal and cubic sites, and the reference is the lower, so a place of the other sort includes their difference.", "columns": ["x from the core's middle (Å)", "y", "the clean site's volume (% over the crystal's)", "nearest atoms", "binding (eV)"], "rows": [[-1.5, -1.9, 6.2, "4 C at 1.99–2.11 Å", 0.45], [1.4, -1.9, 6.4, "4 C at 2.00–2.06 Å", 0.43], [-6.7, 10.6, 0.3, "4 C at 1.97 Å", -0.06, "between the dislocations"], [1.1, 0.7, 10.5, "3 C at 1.93–1.99 Å", -0.07], [-1.2, 0.7, 13.2, "3 C at 1.93–2.00 Å", -0.15], [-2.2, 3.2, -5.6, "4 C at 1.94–1.95 Å", -0.26]]}, "structures_in_r²SCAN": {"about": "Of the main states. Atoms are given in Å from the guest, with z along the line, and at the core y normal to (0001). The crystal's nearest neighbours are 1.89 Å apart. A Löwdin charge depends on its basis, and suits only a comparison of the two places.", "clean_core": {"period_ang": 3.08, "in_6.16_ang_of_line": {"rings_of_3_4_5_or_7_atoms": {"5": 2, "7": 6}, "atoms_without_their_four_usual_neighbours": {"Si bonded to 3 C and 1 Si": 4}}, "shortest_and_longest_bonds_ang": {"Si–C": [1.84, 2.02], "Si–Si": [2.39, 2.39]}, "least_and_greatest_bond_angle_deg": [95, 134]}, "at_the_core": {"ang_from_the_core's_middle": 2.4, "side": "away from the extra half-plane (stretched)", "clean_site's_Voronoi_volume_percent_over_the_crystal's": 6.2, "clean_site's_neighbours": {"C": 4}, "electron's_potential_energy_at_the_clean_site_over_the_far_atoms'_eV": -0.28, "nearest_atoms": "4 C at 1.99–2.11 Å", "ang_off_its_site": 0.03, "host_atoms_that_moved_over_0.3_bonds": 0, "Lowdin_charge_e": 0.82, "moment_added_to_the_cell_muB": 0.0, "charge_correction_eV": 0.07, "atoms": ["Al 0.00 0.00 0.00", "C -0.96 -0.68 1.61", "C -0.95 -0.69 -1.61", "C -0.44 1.95 0.19", "C 2.03 -0.55 -0.15", "Si 0.35 2.63 -1.30", "Si -0.82 -2.54 1.51", "Si -0.05 0.00 -3.07", "Si -0.05 0.01 3.07", "Si -0.82 -2.55 -1.59", "Si 1.94 -2.48 -0.10", "C 0.13 -3.16 -0.05", "Si -2.76 -0.08 -1.55", "Si -2.76 -0.08 1.55", "Si 0.35 2.65 1.74", "Si 2.97 0.02 1.35", "Si -2.21 2.47 0.07"]}, "in_the_perfect_crystal": {"nearest_atoms": "4 C at 1.97–1.98 Å", "ang_off_its_site": 0.0, "host_atoms_that_moved_over_0.3_bonds": 0, "Lowdin_charge_e": 0.83, "moment_added_to_the_cell_muB": 0.0, "charge_correction_eV": 0.07, "atoms": ["Al 0.00 0.00 0.00", "C -0.93 -0.66 1.61", "C -0.93 -0.66 -1.61", "C 1.86 -0.66 0.00", "C 0.00 1.98 0.00", "Si -0.02 -0.01 -3.07", "Si -0.02 -0.01 3.07", "Si -2.66 -0.01 -1.55", "Si 2.67 -0.01 -1.53", "Si -2.66 -0.01 1.55", "Si 2.67 -0.01 1.53", "Si -0.88 2.52 -1.53", "Si 1.76 2.52 0.00", "Si -0.88 2.52 1.53", "Si 1.79 -2.51 0.00", "Si -0.90 -2.51 -1.55", "Si -0.90 -2.51 1.55"]}}, "run_times": ["r²SCAN relaxation of the host alone in the dipole's cell, with a search for lower electronic states, in our DFT code (896 atoms): 529 s on 32 vCPUs (AMD EPYC).", "a search of a defect's sites and shapes, with the learned potential PET-MAD, 2 runs (896 atoms): 252 to 353 s each on 16 vCPUs (AMD EPYC).", "r²SCAN relaxation of the defect in the dipole's cell, with a search for lower electronic states, in our DFT code, 25 runs (896 atoms): 31 to 102 s each on one H100.", "relaxations with a learned potential, and not DFT, 8 runs (896 atoms): 7 to 27 s each on one shared H100.", "HSE06 single point of the defect in the dipole's cell, with a search for lower electronic states, in our DFT code, 5 runs (896 atoms): 60 to 63 s each on one H100.", "HSE06 single point of the host alone in the dipole's cell, with a search for lower electronic states, in our DFT code (896 atoms): 61 s on one H200.", "r²SCAN relaxation of carriers that the clean core traps, in the dipole's cell, with a search for lower electronic states, in our DFT code, 2 runs (896 atoms): 951 to 1,239 s each on 32 vCPUs (AMD EPYC).", "HSE06 single point of carriers that the clean core traps, in the dipole's cell, with a search for lower electronic states, in our DFT code (896 atoms): 58 s on one H100.", "dielectric-dependent r²SCAN hybrid single point of the defect in the dipole's cell, with a search for lower electronic states, in our DFT code (896 atoms): 84 s on one H100.", "dielectric-dependent r²SCAN hybrid single point of the host alone in the dipole's cell, with a search for lower electronic states, in our DFT code (896 atoms): 83 s on one H100.", "r²SCAN relaxation of the host alone in the perfect supercell, with a search for lower electronic states, in our DFT code (896 atoms): 455 s on 32 vCPUs (AMD EPYC).", "r²SCAN relaxation of the defect in the perfect supercell, with a search for lower electronic states, in our DFT code, 6 runs (896 atoms): 30 to 53 s each on one H100.", "HSE06 single point of the defect in the perfect supercell, with a search for lower electronic states, in our DFT code (896 atoms): 62 s on one H100.", "HSE06 single point of the host alone in the perfect supercell, with a search for lower electronic states, in our DFT code (896 atoms): 61 s on one H200.", "dielectric-dependent r²SCAN hybrid single point of the defect in the perfect supercell, with a search for lower electronic states, in our DFT code (896 atoms): 86 s on one H100.", "dielectric-dependent r²SCAN hybrid single point of the host alone in the perfect supercell, with a search for lower electronic states, in our DFT code (896 atoms): 88 s on one H100."]}